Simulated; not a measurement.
{"material": "amorphous B₇₀H₁₈N₁₂ at 1.861 g/cm³", "family": "covalent amorphous films", "design": {"base": "B", "second": "N", "second_percent": 12, "third": "H", "third_percent": 18, "fourth": null, "fourth_percent": 0, "packing": 75}, "nominal_atomic_percent": {"B": 70.0, "H": 18.0, "N": 12.0}, "method": "One cell of this glass, which learned potentials quenched from the melt and DFT then relaxed. One cell's values scatter about the glass's. Springs hindered gas molecules from forming while it was hot, and where there is Si they also hinder any O from bonding to C or H. The density is an input. So fast a quench leaves far more dangling bonds than a real film has, and the composition may really crystallise or unmix. VASP then calculated the cells in r²SCAN+rVV10 at one k-point, without spin. A cell counts as relaxed if no force is over 0.15 eV/Å. A learned potential proposes how the ions follow a strain or a field, and directions in which it slides are pinned. That can leave one cell's modulus a fifth too high. The moduli are Voigt's averages, an upper bound. Neighbours are counted within 0.4 Å of the sum of their covalent radii but not across four-membered rings, and their means are over the atoms other than hydrogen. The mean bond length averages each kind of bond's median, and leaves out bonds to hydrogen. The formation energy is from the elements' crystals and molecules, whose runs had their own cutoff and k-meshes, with no correction. The electrons' responses are plain r²SCAN's. The spectrum is of independent electrons on a finer mesh, with the empty bands raised by HSE06's shift. The index is at 633 nm, from ε∞ in a finite field, with that spectrum's dispersion. A defect's absorption can pull a cell's index below √ε∞.", "check_against_measurements": {"summary": "Against measurements on deposited films, at their measured densities, this method's mean error, and its root-mean-square error in a change, were: Young's modulus 15% high and 31% (9 cases, and 4 with no value); index 31% high and 76% (10 cases, and 7 with no value); dielectric constant κ 4% low and 23% (13 cases, and 1 with no value). Over amorphous materials of all sorts, they were 1% high and 2% for 50 bond lengths, and 1% high and 13% for 53 coordination numbers. The index did no better than predicting no change. No formation energy or thermal conductivity was compared.", "properties": {"Young's modulus": {"bar": "missed, with an error in a change of 31%, against a bar of 22% and 143% for predicting no change", "least_change_taken_as_resolved": "37%"}, "dielectric constant κ": {"bar": "missed, with an error in a change of 23%, against a bar of 15% and 40% for predicting no change", "least_change_taken_as_resolved": "27%"}, "mean bond length": {"bar": "missed, with an error in a change of 2.7% among films, against a bar of 2% and 22% for predicting no change", "least_change_taken_as_resolved": "4%"}, "mean coordination number": {"bar": "missed, with an error in a change of 13% (15% among films), against a bar of 10% and 69% for predicting no change", "least_change_taken_as_resolved": "17%"}}, "failed": {"refractive index": "an error in a change of 76%, against a bar of 3.5% and 18% for predicting no change"}}, "atoms_in_the_cell": {"B": 80, "H": 20, "N": 14}, "density_g_per_cm3": 1.861, "youngs_modulus_gpa": 173.519, "mean_coordination": 4.862, "mean_bond_length_angstrom": 1.732, "formation_energy_ev_per_atom": -0.13, "pressure_gpa": -4.577, "bulk_modulus_gpa": 70.604, "shear_modulus_gpa": 79.567, "failures": [], "structure_from_the_learned_potential": {"cubic_cell_side_angstrom": 9.881, "positions_angstrom": {"B": [[9.813, 3.231, 9.042], [8.995, 2.841, 6.144], [6.152, 3.705, 5.741], [6.493, 9.371, 0.151], [9.408, 6.129, 9.441], [7.274, 3.283, 0.253], [8.911, 8.845, 2.01], [9.477, 1.772, 7.751], [9.267, 9.148, 9.155], [0.048, 7.912, 3.334], [7.956, 1.857, 0.924], [5.929, 8.961, 8.352], [6.662, 0.038, 5.592], [8.499, 7.545, 8.893], [7.301, 4.062, 2.877], [6.931, 9.298, 4.02], [2.944, 0.897, 5.214], [7.972, 0.151, 2.824], [9.061, 4.253, 2.368], [6.226, 0.234, 2.423], [7.988, 4.699, 1.138], [3.951, 5.452, 5.622], [6.536, 6.385, 4.832], [2.025, 5.566, 1.353], [4.754, 4.06, 4.733], [1.037, 9.018, 9.51], [0.696, 6.586, 0.835], [7.16, 7.771, 7.628], [1.486, 6.333, 5.666], [7.039, 3.581, 8.34], [0.242, 3.818, 5.392], [4.791, 5.804, 7.128], [5.96, 7.294, 2.072], [4.773, 6.08, 1.667], [4.609, 4.12, 6.519], [0.097, 4.674, 3.783], [5.949, 2.354, 9.045], [6.871, 7.541, 3.556], [0.008, 5.52, 5.265], [5.024, 5.72, 4.313], [8.641, 3.362, 7.816], [4.579, 1.761, 3.485], [8.911, 6.126, 1.346], [2.872, 7.899, 1.075], [0.626, 5.178, 6.71], [6.449, 6.473, 6.697], [3.965, 9.075, 6.712], [5.016, 6.91, 5.674], [1.512, 3.913, 8.867], [8.693, 8.698, 7.517], [8.424, 0.497, 8.158], [6.176, 4.653, 7.232], [4.52, 9.13, 4.312], [7.159, 9.529, 7.157], [0.046, 4.851, 8.301], [6.686, 0.713, 8.634], [8.318, 2.453, 2.441], [7.883, 7.376, 1.999], [1.515, 5.651, 9.442], [8.355, 8.439, 3.524], [6.779, 7.712, 9.356], [6.366, 4.216, 1.398], [4.097, 3.897, 0.364], [0.744, 8.959, 1.969], [7.961, 0.454, 9.864], [8.044, 8.568, 0.423], [0.547, 5.73, 2.428], [6.628, 2.586, 1.973], [8.851, 4.57, 6.357], [0.579, 6.408, 4.012], [7.267, 5.126, 5.88], [5.517, 8.638, 3.043], [3.512, 9.166, 9.126], [9.059, 3.194, 0.909], [2.375, 4.22, 0.448], [5.258, 8.881, 1.287], [1.027, 2.937, 0.358], [6.504, 4.695, 4.311], [1.918, 0.436, 7.476], [1.024, 2.272, 5.96]], "H": [[8.626, 1.443, 3.258], [4.063, 3.638, 2.876], [1.337, 1.872, 0.779], [3.1, 6.752, 2.726], [1.141, 0.204, 2.0], [6.497, 2.583, 5.777], [9.482, 8.512, 6.636], [3.919, 2.08, 9.273], [5.965, 0.981, 5.631], [4.591, 6.027, 3.253], [2.663, 5.607, 5.445], [1.164, 8.633, 3.232], [2.159, 2.519, 4.207], [6.184, 6.753, 9.702], [2.253, 3.54, 8.012], [1.753, 7.389, 6.128], [4.205, 6.174, 8.091], [2.163, 6.39, 8.763], [8.344, 2.058, 5.533], [3.957, 3.289, 7.056]], "N": [[1.975, 1.909, 4.99], [2.113, 9.557, 8.766], [4.653, 2.718, 9.553], [4.516, 8.367, 5.564], [2.901, 0.159, 6.46], [5.026, 4.773, 1.094], [1.388, 8.058, 0.839], [3.986, 0.621, 4.235], [3.224, 6.564, 1.721], [4.144, 3.135, 3.752], [0.922, 1.454, 7.165], [5.655, 1.569, 2.529], [4.451, 8.967, 8.082], [3.853, 8.838, 0.674]]}}, "structure_relaxed_by_dft": {"cubic_cell_side_angstrom": 9.881, "positions_angstrom": {"B": [[9.846, 3.216, 9.021], [8.895, 2.872, 6.172], [6.124, 3.7, 5.746], [6.459, 9.343, 0.149], [9.465, 6.122, 9.376], [7.224, 3.21, 0.279], [8.972, 8.971, 2.001], [9.463, 1.725, 7.777], [9.238, 9.12, 9.172], [0.105, 7.913, 3.2], [7.977, 1.827, 0.898], [5.914, 8.912, 8.365], [6.547, 9.858, 5.624], [8.457, 7.516, 8.927], [7.252, 4.144, 2.868], [7.001, 9.313, 4.071], [2.917, 0.868, 5.171], [8.075, 0.201, 2.941], [8.971, 3.929, 2.549], [6.307, 0.267, 2.514], [8.027, 4.703, 1.272], [3.933, 5.46, 5.623], [6.541, 6.398, 4.822], [2.028, 5.622, 1.295], [4.729, 4.058, 4.73], [1.017, 9.056, 9.485], [0.731, 6.658, 0.786], [7.131, 7.708, 7.668], [1.488, 6.359, 5.636], [7.014, 3.638, 8.354], [0.303, 3.77, 5.59], [4.782, 5.821, 7.121], [5.833, 7.222, 2.27], [4.74, 6.067, 1.618], [4.575, 4.122, 6.514], [0.025, 4.851, 3.583], [5.908, 2.27, 9.142], [6.976, 7.536, 3.54], [0.173, 5.371, 5.158], [5.008, 5.738, 4.317], [8.627, 3.298, 7.878], [4.542, 1.745, 3.453], [8.9, 6.236, 1.191], [2.882, 7.95, 1.057], [0.673, 5.146, 6.665], [6.455, 6.452, 6.695], [3.977, 9.096, 6.699], [5.028, 6.914, 5.677], [1.542, 3.872, 8.868], [8.654, 8.648, 7.535], [8.387, 0.462, 8.163], [6.153, 4.661, 7.23], [4.54, 9.139, 4.3], [7.119, 9.471, 7.176], [0.117, 4.862, 8.258], [6.658, 0.649, 8.659], [8.395, 2.294, 2.435], [8.055, 7.452, 2.053], [1.5, 5.674, 9.381], [8.435, 8.448, 3.533], [6.741, 7.682, 9.404], [6.372, 4.211, 1.382], [4.065, 3.887, 0.379], [0.809, 9.034, 1.948], [7.934, 0.414, 9.877], [8.026, 8.532, 0.466], [0.572, 6.035, 2.391], [6.619, 2.549, 1.925], [8.852, 4.627, 6.296], [0.637, 6.423, 3.977], [7.258, 5.1, 5.863], [5.546, 8.682, 3.027], [3.502, 9.207, 9.104], [9.089, 3.139, 0.967], [2.362, 4.249, 0.467], [5.226, 9.018, 1.268], [1.013, 3.007, 0.414], [6.451, 4.695, 4.308], [1.918, 0.429, 7.454], [1.035, 2.23, 5.968]], "H": [[8.731, 1.379, 3.359], [4.214, 3.623, 2.821], [1.362, 1.962, 0.872], [3.098, 6.756, 2.674], [1.288, 0.245, 2.057], [6.486, 2.58, 5.79], [9.456, 8.453, 6.668], [3.853, 2.062, 9.283], [5.802, 0.904, 5.652], [4.531, 6.131, 3.3], [2.673, 5.655, 5.362], [1.211, 8.661, 3.186], [2.089, 2.466, 4.145], [6.169, 6.718, 9.796], [2.294, 3.426, 8.068], [1.743, 7.442, 6.048], [4.197, 6.209, 8.081], [2.147, 6.414, 8.696], [8.318, 2.101, 5.484], [3.94, 3.296, 7.08]], "N": [[1.91, 1.852, 4.932], [2.11, 9.601, 8.758], [4.605, 2.671, 9.6], [4.532, 8.379, 5.553], [2.9, 0.158, 6.434], [5.011, 4.763, 1.093], [1.415, 8.123, 0.803], [3.95, 0.608, 4.189], [3.224, 6.596, 1.664], [4.134, 3.126, 3.706], [0.901, 1.426, 7.158], [5.663, 1.555, 2.503], [4.438, 8.967, 8.074], [3.859, 8.893, 0.673]]}}, "run_times": ["melt and quenches on learned NEPs in LAMMPS, and an anneal on PET-MAD-S 1.6, 6 runs (114 to 116 atoms): 5,723 to 5,907 s each on 4 vCPUs (AMD EPYC).", "r²SCAN+rVV10 relaxation in VASP, 5 runs (114 to 116 atoms): 583 to 1,561 s each on 16 vCPUs (AMD EPYC, Intel Xeon).", "r²SCAN response to a field in VASP, 3 runs (114 to 116 atoms): 664 to 1,172 s each on 16 vCPUs (AMD EPYC, Intel Xeon).", "r²SCAN+rVV10 force constants in VASP, with no result: 345 s on 16 vCPUs (AMD EPYC).", "r²SCAN+rVV10 elastic constants in VASP, 5 runs (114 to 116 atoms): 851 to 1,345 s each on 16 vCPUs (AMD EPYC).", "HSE06 levels in VASP, 3 runs (114 to 116 atoms): 69 to 75 s each on 16 vCPUs (AMD EPYC).", "r²SCAN optical spectrum in VASP, 3 runs (114 to 116 atoms): 248 to 278 s each on 16 vCPUs (AMD EPYC, Intel Xeon).", "r²SCAN+rVV10 force constants in VASP, 2 runs (114 atoms): 443 to 676 s each on 16 vCPUs (AMD EPYC, Intel Xeon)."]}